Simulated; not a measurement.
{"formula": "Cs2PbGa3F12", "space_group": "R-3m", "property": "relaxed structure and formation energy", "method": {"name": "r²SCAN", "program": "dft", "known_error": "On oxides and halides in our tests, it missed measured formation enthalpies by 0.07 eV per atom and volumes by 1% on average. Its competing phases and elements may have used any of our builds. Put on one zero, their energies agreed within 0.13 meV per atom in nine of ten, but about one magnetic run in fifty ended in another state."}, "notes": ["A learned potential took the relaxation's first steps, and DFT finished it. No distortion of lower symmetry was looked for, except any that an order of spins or orbitals brings, so the crystal may be unstable against one.", "The values with spin–orbit coupling rest on a further run, with no atom moved. All the others leave it out.", "The hull is built from a list of measured and predicted phases of these elements, in the same method. Most of those were relaxed by a learned potential and then loosely by DFT, which in a few left the potential's cell as it was.", "Without spin–orbit coupling, which lowers free atoms of Tl, Pb, Bi and Po, the cohesive energy is too high.", "The states at the Fermi level are averaged over about 0.1 eV.", "A label such as F1 counts that element's sites, in the structure's order.", "The formation energy is relative to bcc Cs, fcc Pb, α-Ga and F₂ molecules.", "Our list of phases has no other structure of this formula, so none was compared."], "caution": "Some of these results are doubtful; see the notes after them.", "values": {"formation_energy_eV_per_atom": -2.786, "energy_above_hull_meV_per_atom": 100, "cohesive_energy_eV_per_atom": 4.08, "band_gap_eV": 0.0, "states_at_fermi_level_per_eV_per_atom": 0.2, "unenhanced_sommerfeld_coefficient_mJ_per_K2_per_mol_of_atoms": 0.48, "density_g_per_cm3": 5.09, "volume_Å3_per_atom": 16.48, "magnetic_order": "none", "formation_energy_with_spin_orbit_eV_per_atom": -2.78, "band_gap_with_spin_orbit_eV": 0.0, "states_at_fermi_level_with_spin_orbit_per_eV_per_atom": 0.38, "dimensions_of_bonding": 3, "is_polar": false, "nearest_neighbours_Å": {"Ga–F": 1.88, "Pb–F": 2.56, "Cs–F": 2.99}, "neighbours": {"Cs": "9 F (3 at 2.99, 3 at 3.32 and 3 at 3.43 Å) [6 more F at 3.75 Å]", "Pb": "6 F at 2.56 Å [PbF₆ octahedron, angles 79 to 101°]", "Ga": "6 F (2 at 1.88 and 4 at 1.96 Å) [GaF₆ octahedron, angles 86 to 94°]", "F1": "2 Ga at 1.96 Å (146° apart) and 2 Cs at 3.32 and 3.43 Å", "F2": "1 Ga at 1.88 Å, 1 Pb at 2.56 Å (Ga–F–Pb 114°) and 1 Cs at 2.99 Å"}, "shortest_distances_of_other_pairs_Å": {"Pb–Ga": 3.74, "Ga–Ga": 3.74}, "lowest_mixture_of_other_formulas": [{"formula": "CsGaF4", "space_group": "Pmmn", "share_of_atoms": 0.667, "formation_energy_eV_per_atom": -3.028, "structure_is_by_analogy": true}, {"formula": "Pb5Ga3F19", "space_group": "I4cm", "share_of_atoms": 0.25, "formation_energy_eV_per_atom": -2.746, "structure_is_from": "the Materials Project"}, {"formula": "PbGaF5", "space_group": "P2_12_12_1", "share_of_atoms": 0.065, "formation_energy_eV_per_atom": -2.783, "structure_is_by_analogy": true}, {"formula": "Ga", "share_of_atoms": 0.018}], "energy_above_that_mixture_meV_per_atom": 100}, "structure": {"cell": {"a": 7.487, "c": 18.334}, "sites": [["Cs", "6c", 0, 0, 0.3881], ["Pb", "3a", 0, 0, 0], ["Ga", "9d", 0.5, 0, 0.5], ["F", "18h", 0.1271, 0.8729, 0.1618], ["F", "18h", 0.1581, 0.8419, 0.7308]], "relaxed_in": "r²SCAN", "before_relaxation": {"source": "a calculated one from the Alexandria database", "space_group": "R-3m", "cell": {"a": 7.663, "c": 18.809}, "sites": [["Cs", "6c", 0, 0, 0.3843], ["Pb", "3a", 0, 0, 0], ["Ga", "9d", 0.5, 0, 0.5], ["F", "18h", 0.1262, 0.8738, 0.1647], ["F", "18h", 0.1656, 0.8344, 0.7298]]}}, "notes_on_the_results": {"notes": ["Through its 6 F, Pb shares corners with 6 Ga. Through its 6 F, Ga shares corners with 2 Pb and 4 Ga (Ga–F–Ga 146°). That count leaves out Cs.", "No moments survive from a start with parallel spins.", "Its Fermi level lies about 0.4 eV above a gap of about 5.4 eV, with 1 electron between them for every 18 atoms.", "In our runs, under 1% of the halogen-rich crystals that began from a measured structure were metals without moments. So the real crystal may distort, split its valences or take moments, and have a gap, though HSE06 seldom opened one in such a metal's own structure."]}, "run_times": {"relaxation_and_ground_state": ["The learned potential PET-MAD, first guess at the structure, which DFT may not use (18 atoms): 10 s on 4 vCPUs (AMD EPYC).", "r²SCAN single point, 3 runs (18 atoms): from 12 s (4×4×4 k-mesh, light settings) to 22 s (4×4×4 k-mesh, spin-polarised, light settings) on 4 vCPUs (Intel Xeon), summing to 53 s.", "r²SCAN relaxation, 2 runs (18 atoms): 16 s (7×7×7 k-mesh, 2 steps) and 27 s (5×5×5 k-mesh, 8 steps) on 16 vCPUs (Intel Xeon).", "r²SCAN single point with band energies (18 atoms, 196 k-points, bands at 101 k-points): 23 s on 16 vCPUs (Intel Xeon).", "r²SCAN single point with density of states (18 atoms, 4×4×4 k-mesh, 8×8×8 k-mesh for the density of states): 17 s on 16 vCPUs (Intel Xeon).", "r²SCAN+SOC single point with density of states (18 atoms, 4×4×4 k-mesh, 8×8×8 k-mesh for the density of states): 43 s on 16 vCPUs (Intel Xeon).", "Together these used 38 vCPU-minutes."]}}